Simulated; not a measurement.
{"formula": "Y4SnBiSe2", "space_group": "P2/m", "property": "Bader charges", "method": {"name": "r²SCAN+rVV10, with Bader's analysis of the density", "program": "our DFT code", "known_error": "In our tests on over 100 crystals, our DFT code's and VASP's mean charges of an element differed by 0.01 e in the median, and by about 0.3 e at most, in perchlorates, where our DFT code's match a calculation with all the electrons."}, "notes": ["A Bader charge is not an oxidation state: in a salt it's usually smaller, and in an alloy it also counts how the atoms share the space.", "Our own script averages the atoms' charges, and gives any maximum of the density on a bond between two like atoms of a non-metal or metalloid to those atoms.", "Electrons between the atoms, as in an electride, count as an atom's unless the density has a maximum there.", "The values leave out spin–orbit coupling."], "structure": {"cell": {"a": 7.339, "b": 4.253, "c": 7.4, "beta": 109.61}, "sites": [["Y", "2m", 0.2591, 0, 0.7598], ["Y", "2n", 0.2566, 0.5, 0.2469], ["Sn", "1a", 0, 0, 0], ["Bi", "1f", 0, 0.5, 0.5], ["Se", "1e", 0.5, 0.5, 0], ["Se", "1g", 0.5, 0, 0.5]], "relaxed_in": "r²SCAN+rVV10", "starting_structure": "a calculated one from the Alexandria database"}, "values": {"mean_charges_e": {"Y": 1.7, "Sn": -1.97, "Bi": -1.72, "Se": -1.56}, "mean_basin_volumes_Å3": {"Y": 16.8, "Sn": 40.8, "Bi": 41.6, "Se": 34.0}}, "ground_state": {"method": "r²SCAN+rVV10", "program": "our DFT code", "energy_above_hull_meV_per_atom": 36, "magnetic_order": "none"}, "run_times": {"this_property": ["Our DFT code, r²SCAN+rVV10 single point with Bader charges (8 atoms, 384 k-points): 20 s on 16 vCPUs (Intel Xeon)."]}}